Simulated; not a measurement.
{"formula": "NiAuSn", "space_group": "Pnma", "property": "Mössbauer parameters", "of": {"nucleus": "119Sn"}, "method": {"name": "r²SCAN", "program": "dft", "known_error": "In our tests its isomer shifts missed 27 measured ones by 0.12 mm/s on average, and its splittings were typically a quarter off, and too large for tin(II)."}, "notes": ["The parameters are for atoms at rest. Velocities are for the γ ray of 23.87 keV. The splitting has the sign of eQVzz, for the excited level's tabulated quadrupole moment Q of −132 mb (Stone, IAEA, INDC(NDS)-0833, 2021).", "The isomer shift is against CaSnO₃ or SnO₂, from the density at the nucleus by a straight line that is fitted to the measured shifts of 27 sites. How well it ranks similar crystals hasn't been tested.", "Spin–orbit coupling is left out, which can move the gradients at and beside Au and Sn. In our tests it moved some heavy elements' by next to nothing, and Bi's in Bi₂Se₃ by over half.", "Where the asymmetry is near 1, the signs and Vzz's axis say little."], "structure": {"cell": {"a": 8.438, "b": 4.083, "c": 6.123}, "sites": [["Ni", "4c", 0.1062, 0.25, 0.0049], ["Au", "4c", 0.3866, 0.25, 0.7981], ["Sn", "4c", 0.3556, 0.25, 0.2503]], "relaxed_in": "r²SCAN", "starting_structure": "a calculated one from the Alexandria database"}, "values": {"sites": {"Sn": {"isomer_shift_mm_per_s": 1.77, "quadrupole_splitting_mm_per_s": 1.61, "Vzz_1e21_V_per_m2": -17.1, "asymmetry": 0.92, "Vzz_axis": "towards a neighbouring Ni"}}}, "ground_state": {"method": "r²SCAN", "program": "dft", "energy_above_hull_meV_per_atom": 6, "magnetic_order": "none"}, "notes_on_the_results": {"notes": ["By Löwdin's projections, Sn's valence shell holds 1.56 s and 2.92 p electrons, of which the p orbital along the axis of Vzz holds 1.09 electrons, and the two across it 0.92 each on average. These counts move charge from anions to cations, so they compare only between sites with like neighbours, and to about 0.03 electron. In our tests an imbalance of under 0.2 electron followed the gradient poorly. In a few test crystals an s electron was worth about +3.6 mm/s of shift, and a p electron −0.4."]}, "run_times": {"this_property": ["r²SCAN single point with electric field gradients (12 atoms, 924 k-points): 25 s on 16 vCPUs (AMD EPYC).", "r²SCAN single point with electric field gradients (12 atoms, 420 k-points): 35 s on 4 vCPUs (AMD EPYC).", "r²SCAN single point (12 atoms, 420 k-points): 60 s on 4 vCPUs (AMD EPYC).", "Together these used 13 vCPU-minutes."]}}